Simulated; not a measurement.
{"property": "adsorption energy", "adsorbate": "IMe", "adsorbate_name": "1,3-dimethylimidazol-2-ylidene", "adsorbate_formula": "C5H8N2", "surface": "bare TiN(100)", "series": ["Adsorption of IMe on the metals, nitrides and oxides that meet in selective deposition, changing the surface"], "definition": "The energy of the slab with one adsorbate, less those of the relaxed clean slab and the free adsorbate, so that a negative one means binding. It has no zero-point, thermal or spin–orbit term.", "method": "Plane-wave PAW DFT, with a dipole correction and Gaussian smearing of 0.2 eV, extrapolated to none. r²SCAN+rVV10 relaxed the slabs at a cutoff of 570 eV with a shifted 2×2 mesh, and their energies are single points with a Γ-centred 3×3 mesh. rev-vdW-DF2 and vdW-DF2 each relaxed the lowest structure and its references again, with no search of its own (so a looser form may be lower in it) and with the slab scaled to its own lattice, at 510 eV (570 for vdW-DF2). The free adsorbate is in a box, at Γ with 0.01 eV of smearing, relaxed from a conformer that the learned potential OrbMol chose. The DFT code's cutoffs are the middle of a smooth edge, and its single points have its search for lower electronic states. The slab's runs have no spin.", "slab": "The slab was cut from the bulk crystal, with 4 atomic layers. The lowest 2 are held at the bulk's places. Its cell has 52 Ti and 52 N, and one adsorbate on one side, which is 0.86 per nm².", "search": "The learned potential PET-MAD with D3 and another learned potential proposed poses from 240 starts and 48 further moves. DFT took a few steps in 10 trials, and went on to relax 3. The search was for the whole molecule, and didn't look for its reactions, whose products may lie much lower. Starts were put in contact, so a barrier may lie between the gas and a structure here.", "known_errors": "Against 5 measured energies of small molecules on RuO₂, IrO₂ and TiN, r²SCAN+rVV10 failed our check. It missed them by 0.47 eV on average (41% of their mean), mostly binding too strongly. The other methods' errors in the energies were 31% in rev-vdW-DF2, 17% in vdW-DF2 and 36% in RPBE. Against the RPA on its own structures, on Cu, Ru, Mo and TiN, r²SCAN+rVV10 bound molecules more strongly by 0.42 eV on average (44%, in 38 cases), and atoms and radicals by 0.45 eV (12%, in 17). rev-vdW-DF2 did so by 21% and 13%. In 70 random cases, two searches that were at least as thorough as this one differed by over 0.05 eV in five (by up to 1.2 eV, or about 50%), and in a sixth only one of them found a minimum with the molecule whole. So a lower structure is missed in a few per cent or more. In 25 cases, 1.3 to 2 times the area moved the energy by 0.02 eV on average (1%), and 0.19 at most. On ten metallic faces two more held layers moved CO's and O's energies by 0.06 eV on average (2%), and by 0.13 at most. ", "adsorption_energy_eV": {"r²SCAN+rVV10": -1.58, "rev-vdW-DF2": -1.41, "vdW-DF2": -1.19}, "agreement": "The 3 functionals agree on the sign. They span 0.39 eV, or 25% of r²SCAN+rVV10's value.", "log10_of_the_desorption_rate_per_s": {"about": "Only an estimate, which takes the binding energy for the barrier. Its prefactor of 1e16 per second is assumed, and could be off by two or three powers of ten. Each 0.1 eV of error in the energy is about another, and r²SCAN+rVV10 mostly binds too strongly, so the true rate is probably higher, and may lie outside the range. A reaction may come first.", "150 °C": {"r²SCAN+rVV10": -3, "range_over_the_functionals": [-3, 2]}, "300 °C": {"r²SCAN+rVV10": 2, "range_over_the_functionals": [2, 6]}}, "in_r²SCAN+rVV10": {"geometry": {"about": "A bond here is a distance within 0.4 Å of the sum of two covalent radii, or 0.3 Å with H.", "binding": "1 of its C is bonded to 1 Ti of the surface.", "bonds_to_the_surface": {"adsorbate C (which had bonds to 2 N) to surface Ti (which had 5 N among its neighbours)": {"ang": [2.31], "bond_index_ICOBI": [0.45]}}, "height_of_its_lowest_C_over_the_outermost_N_and_Ti_ang": 2.39, "angles_free_and_adsorbed_deg": {"at its bonded C": [[101.7], [102.5]]}, "largest_move_in_the_slab_but_for_H_ang": {"Ti": 0.16}, "shortest_distance_to_its_periodic_images_ang": 5.51}, "parts_of_the_energy_eV": {"straining_the_slab": 0.21, "straining_the_adsorbate": 0.11, "between_its_periodic_images_without_the_slab": 0.01, "joining_the_two_in_those_shapes": -1.91}, "rVV10's_term_within_the_whole_eV": -0.49, "bader_charges_e": {"net_on_the_adsorbate's_atoms": -0.02, "at_its_closest_bonds_before_and_after": {"adsorbate C (which had bonds to 2 N)": [0.79, 0.73], "surface Ti (which had 5 N among its neighbours)": [1.84, 1.9]}}, "dipole_of_the_free_adsorbate_debye": 2.51, "work_function_clean_and_covered_eV": [2.78, 1.67], "d_band_centre_of_the_clean_site_from_the_fermi_level_eV": {"Ti": 0.83}, "other_relaxed_structures": [{"binding": "1 of its C is bonded to 1 N and 1 Ti of the surface; 2 of its N are each bonded to 1 Ti of the surface.", "closest_bonds": ["adsorbate C (which had bonds to 2 N) to surface Ti (which had 5 N among its neighbours), 2.14 Å", "adsorbate C (which had bonds to 2 N) to surface N (which had bonds to 5 Ti), 1.46 Å"], "energy_from_the_same_zero_eV": -1.38}], "structure": {"about": "In Å, from the slab's nearest atom, with z along the outward normal.", "cell_ang": [[10.77, 0.0, 0.0], [0.0, 10.77, 0.0], [0.0, 0.0, 27.0]], "adsorbate": ["C -1.39 -2.03 2.77", "N -0.63 -0.85 3.16", "C -0.46 -0.49 4.49", "C 0.29 0.63 4.48", "N 0.55 0.92 3.16", "C 1.35 2.06 2.77", "C -0.02 0.02 2.31", "H -1.71 -2.56 3.67", "H -2.28 -1.74 2.21", "H -0.75 -2.69 2.18", "H -0.88 -1.06 5.30", "H 0.66 1.24 5.29", "H 0.74 2.78 2.20", "H 1.73 2.56 3.66", "H 2.21 1.73 2.17"], "nearest_atoms_of_the_slab": ["Ti 0.00 0.00 0.00", "Ti 1.66 2.49 -0.17", "Ti -1.66 -2.49 -0.17", "N 2.09 0.42 -0.02", "N 0.42 -2.09 -0.02", "N -2.09 -0.42 -0.02", "N -0.42 2.09 -0.02", "N 1.24 4.56 0.00", "N -3.73 -2.90 0.00", "N 3.73 2.90 0.00", "N -1.24 -4.56 0.00", "Ti -4.15 -0.82 -0.17", "Ti -0.84 4.15 -0.17", "Ti 4.15 0.83 -0.17", "Ti 0.83 -4.15 -0.17", "Ti -2.49 1.66 -0.16", "Ti 2.49 -1.66 -0.16"]}}, "as_the_other_functionals_relaxed_it": {"rev-vdW-DF2": {"lattice_longer_by_percent": 0.1, "bond_from_its_C_to_Ti_ang": 2.32}, "vdW-DF2": {"lattice_longer_by_percent": 2.5, "bond_from_its_C_to_Ti_ang": 2.4}}, "orbital_levels_from_the_vacuum_eV": {"about": "An empty level within 1.2 eV of the vacuum is left out.", "r²SCAN+rVV10": {"free_adsorbate": {"highest_filled": -5.04}}}, "runs_below": "They are those on the slab with its adsorbate, and any that ran out of memory. The references' had like inputs, and are left out with their warnings. The first steps were stopped after six on purpose, which the DFT code can call a failure.", "run_times": ["relaxations with a learned potential, and not DFT (119 atoms): 58 s on one shared H100.", "search for poses with the learned potential PET-MAD-S 1.6.0 and D3 (119 atoms): 1,458 s on 16 vCPUs (AMD EPYC).", "r²SCAN+rVV10 first steps from several poses in the DFT code, 3 runs (119 atoms): 403 to 774 s each on 8 vCPUs (AMD EPYC).", "r²SCAN+rVV10 relaxation, 3 runs (119 atoms): 114 to 478 s each on 8 vCPUs (AMD EPYC).", "r²SCAN+rVV10 single point, 2 runs (119 atoms): 212 to 359 s each on 16 vCPUs (AMD EPYC).", "run in the DFT code that needed more memory: 362 s on 8 vCPUs (AMD EPYC).", "rev-vdW-DF2 relaxation (119 atoms): 220 s on 8 vCPUs (AMD EPYC).", "rev-vdW-DF2 single point (119 atoms): 62 s on 16 vCPUs (AMD EPYC).", "vdW-DF2 relaxation (119 atoms): 500 s on 8 vCPUs (AMD EPYC).", "vdW-DF2 single point (119 atoms): 82 s on 16 vCPUs (AMD EPYC)."]}